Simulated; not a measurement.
{"fragment": "CoI2", "formula": "CoI2", "face": "CoAl(110)", "about": "Part of a network of reactions for the thermal atomic layer deposition of CoAl on itself. The slab was cut from the crystal at rev-vdW-DF2's lattice (a = 2.839 Å), and is 6.2 Å thick, with its lowest 50% of atoms held and Al and Co outermost. It's the face that NiAl and RhAl have lowest in rev-vdW-DF2, and its surface energy is 5% above that of CoAl's own lowest, (210), at the middle of the film's range of chemical potentials. In rev-vdW-DF2's tests of this slab with Cl, CO and an adatom, a finer k-mesh than the energies' moved an energy of adsorption by up to 0.02 eV (0.8%), a wider cell (where the site was the same) by 0.006 eV (0.3%), and more held layers by 0.04 eV (1.9%), where the percentages are of those energies' mean size. The clean slab has no moment in rev-vdW-DF2, but r²SCAN+rVV10 has a magnetic state that is 41 meV an atom lower, which isn't used.", "method": "Plane-wave PAW DFT. rev-vdW-DF2 made the structures and vibrations, from starts that learned potentials proposed, and r²SCAN+rVV10, optB88-vdW and RPBE are single points on those structures. optB88-vdW is close kin to rev-vdW-DF2, so their agreement shows little, and RPBE has no dispersion, so it binds large fragments too weakly. A star marks what is adsorbed. Each fragment is alone in its cell on a clean face, where a film that grows is crowded and rough. Energies are electronic, with no zero-point energy unless they say so. The slab is Al32Co32, with its lowest 32 atoms held, in a cell of 0.91 nm² by 22.5 Å, with a dipole correction. Its k-mesh is 2×2 shifted for structures and 3×3 shifted for energies, which are extrapolated from a Gaussian smearing of 0.2 eV. Each energy had a search for lower electronic states. rev-vdW-DF2's also tested for a magnet, and the other methods have spin only where it found one. Free molecules and solids were relaxed in rev-vdW-DF2 too, in cells and meshes of their own, and each method has one cutoff for them and the slab. Atoms count as bonded within 1.22 times the sum of their covalent radii plus 0.1 Å, and hollows of different stacking aren't told apart. Wavenumbers are with the slab held still, so by the reduced mass the stretch of a bond to one of its atoms is too low, by up to about half where that atom is much the lighter.", "search": "The learned potential PET-MAD relaxed 112 starts, which were made by docking it at random sites. It then tried 64 changes to the lowest. Another learned potential relaxed 144 more starts. DFT relaxed 4 of the proposed structures.", "known_errors": ["Against 9 binding energies of H, O and small molecules on Ru, Rh and Ir, derived from measurements, the mean absolute error was 0.33 eV (29% of the mean size) in rev-vdW-DF2, 0.49 (43%) in r²SCAN+rVV10, 0.33 (29%) in optB88-vdW and 0.29 (25%) in RPBE. In rev-vdW-DF2, all of them were too strong. RPBE's error is mostly that of NH₃ and two alkanes, which it binds too weakly or not at all. In rev-vdW-DF2, 7 differences between them of over 0.2 eV (0.61 on average) were 25% off, and 100% had the right sign. So rev-vdW-DF2 missed our pass mark (0.2 eV and 25%, with differences under 50% off and 85% right in sign). Trends between faces are barely tested. No measured case had a halogen, a precursor or a large ligand, or was on Mo or a compound.", "In all 26 whole reactions that were checked against tabulated enthalpies (of metal halides, carbonyls and RuO₄), all four methods put the way from the gaseous precursor to the film too far uphill, by a mean 1.6 to 1.9 eV a molecule (47% to 57% of the mean size). Their spread doesn't show this error, and how it's shared among the steps is unknown.", "A random 75 early fragments were searched again, about three times as hard and from another seed. In rev-vdW-DF2 that found a state over 0.1 eV lower (3% of a mean formation energy) in 6 of them, by at most 0.8 eV. The larger ones among them had had about 50 to 65 starts on PET-MAD, where later ones have 112."], "first_starts_that_became_something_else_on_PET-MAD": {"Co* + 2 I*": 4, "CoI* + I*": 2}, "adsorption_energy_eV": {"reaction": "CoI2(g) → CoI2*", "unpaired_electrons_in_the_gas": 3, "rev-vdW-DF2": -4.06, "optB88-vdW": -3.85, "RPBE": -2.59, "range": "1.47 eV, 42% of their mean size (0.21 eV without RPBE)", "signs": "agree"}, "formation_energy_eV": {"reaction": "Co(solid) + 2 HI(g) → CoI2* + H2(g)", "rev-vdW-DF2": -2.98, "optB88-vdW": -2.98, "RPBE": -2.1, "range": "0.88 eV, 33% of their mean size (0.00 eV without RPBE)", "signs": "agree"}, "desorption": {"about": "Whole, by detailed balance with an ideal gas, assuming that every collision sticks with no barrier, on 15 sites a nm². It may react sooner. The adsorbate's atoms vibrate harmonically on a rigid slab, with imaginary modes and those under 50 cm⁻¹ raised to that, which understates the entropy of what is loosely bound.", "°C": [200, 300, 400], "rev-vdW-DF2_zero_point_change_on_adsorbing_eV": 0.02, "free_energy_of_adsorption_at_10_Pa_eV": {"rev-vdW-DF2": [-2.68, -2.4, -2.13], "optB88-vdW": [-2.47, -2.19, -1.91], "RPBE": [-1.21, -0.93, -0.65]}, "log10_rate_constant_per_s": {"rev-vdW-DF2": [-24.9, -17.5, -12.3], "optB88-vdW": [-22.6, -15.6, -10.7], "RPBE": [-9.2, -4.6, -1.3], "range": [15.7, 12.9, 11.0], "range_without_RPBE": [2.3, 1.9, 1.6]}}, "in_rev-vdW-DF2": {"bonded": "Co to 2 Al and 2 Co; I to 2 Al and 2 Co (×2)", "bonds_to_the_slab_Å": {"Co1–Al(s)": [2.32, 2.32], "Co1–Co(s)": [2.62, 2.62], "I2–Co(s)": [2.66, 2.68], "I2–Al(s)": [3.12, 3.14], "I3–Co(s)": [2.66, 2.68], "I3–Al(s)": [3.12, 3.14]}, "own_bonds_Å": {"Co1–I2": 2.53, "Co1–I3": 2.53}, "bader_charge_e": -1.06, "bader_charges_e": {"Co1": -0.5, "I2": -0.28, "I3": -0.28}, "work_function_eV": {"clean": 5.0, "with_it": 4.49}, "d_band_centre_of_the_bonded_atoms_when_clean_eV": -0.72, "moment_of_the_cell_μB": 1.89, "largest_move_of_a_slab_atom_Å": 0.21, "wavenumbers_cm-1": "45 49 54 88 92 107 139 184 230", "poses_and_their_eV_above_it_on_the_structures_mesh": [["Co to 2 Al and 2 Co; I to 2 Al and 2 Co (×2)", 0.0], ["Co to 2 Al and 2 Co; I to 1 Co (×2)", 0.33]], "structure_Å": "Co1 0.00 0.00 1.61; I2 2.46 0.06 2.19; I3 -2.46 -0.06 2.19; Al(s) -0.77 -1.29 -0.16; Al(s) 0.78 1.29 -0.16; Co(s) 1.67 -1.10 -0.09; Co(s) -1.67 1.10 -0.09; Al(s) 4.17 -1.22 -0.09; Co(s) 3.26 1.11 -0.12; Al(s) -4.16 1.22 -0.09; Co(s) -3.26 -1.11 -0.12"}, "notes_on_the_results": {"doubts": ["It has a moment, but r²SCAN+rVV10 would make the whole slab a magnet. So that method ran without spin, and its energy includes rev-vdW-DF2's change with spin, of -0.13 eV.", "The solid metal has r²SCAN+rVV10's own change with spin, which is larger than rev-vdW-DF2's. So no energy against it is given in that method where the surface takes rev-vdW-DF2's."]}, "run_times": ["a search for a fragment's poses with the learned potential PET-MAD (67 atoms): 288 s on 16 vCPUs (AMD EPYC).", "relaxations with a learned potential, and not DFT (67 atoms): 16 s on one shared H100.", "rev-vdW-DF2 relaxation of a slab, 5 runs (64 to 67 atoms): 17 to 323 s each on 16 vCPUs (AMD EPYC, Intel Xeon).", "rev-vdW-DF2 single point on a slab, with a search for lower electronic states, 4 runs (64 to 67 atoms): 11 to 272 s each on 16 vCPUs (AMD EPYC).", "r²SCAN+rVV10 single point on a slab, with a search for lower electronic states, 2 runs (64 to 67 atoms): 62 to 111 s each on 16 vCPUs (AMD EPYC).", "optB88-vdW single point on a slab, with a search for lower electronic states, 2 runs (64 to 67 atoms): 23 to 981 s each on 16 vCPUs (AMD EPYC).", "RPBE single point on a slab, with a search for lower electronic states, 2 runs (64 to 67 atoms): 15 to 1,017 s each on 16 vCPUs (AMD EPYC).", "rev-vdW-DF2 force constants of an adsorbate by finite differences in the DFT code (67 atoms): 244 s on 16 vCPUs (AMD EPYC)."]}